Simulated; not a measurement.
{"formula": "Ca4CrN4", "space_group": "P-1", "property": "Bader charges", "method": {"name": "r²SCAN, with Bader's analysis of the density", "program": "our DFT code", "known_error": "In our tests on over 100 crystals, our DFT code's and VASP's mean charges of an element differed by 0.01 e in the median, and by about 0.3 e at most, in perchlorates, where our DFT code's match a calculation with all the electrons."}, "notes": ["A Bader charge is not an oxidation state: in a salt it's usually smaller, and in an alloy it also counts how the atoms share the space.", "Our own script averages the atoms' charges, and gives any maximum of the density on a bond between two like atoms of a non-metal or metalloid to those atoms.", "The remaining notes are on the crystal's structure and ground state.", "r²SCAN can choose the wrong magnetic order, or give one to a crystal that really has none."], "caution": "The crystal's structure or ground state is in some doubt; see the notes after the results.", "structure": {"cell": {"a": 5.882, "b": 5.997, "c": 8.735, "alpha": 71.63, "beta": 79.55, "gamma": 68.26}, "sites": [["Ca", "2i", 0.2174, 0.4334, 0.3319], ["Ca", "2i", 0.2282, 0.9568, 0.1125], ["Ca", "2i", 0.2685, 0.7807, 0.5229], ["Ca", "2i", 0.2708, 0.5116, 0.9304], ["Cr", "2i", 0.282, 0.1516, 0.7461], ["N", "2i", 0.0293, 0.2936, 0.8896], ["N", "2i", 0.0999, 0.1719, 0.5854], ["N", "2i", 0.4796, 0.8369, 0.853], ["N", "2i", 0.4713, 0.3643, 0.6952]], "relaxed_in": "r²SCAN", "starting_structure": "a calculated one from the Materials Project"}, "values": {"mean_charges_e": {"Ca": 1.41, "Cr": 1.57, "N": -1.8}, "mean_basin_volumes_Å3": {"Ca": 13.2, "Cr": 9.2, "N": 18.4}}, "ground_state": {"method": "r²SCAN", "program": "our DFT code", "energy_above_hull_meV_per_atom": 45, "magnetic_order": "antiferromagnetic"}, "notes_on_the_results": {"notes": ["The remaining notes are on the crystal's structure and ground state.", "Without a U, the gap in r²SCAN of a compound with moments on an open d shell can be several times too narrow."]}, "run_times": {"this_property": ["Our DFT code, r²SCAN single point with Bader charges (36 atoms, 84 k-points, spin-polarised): 2.7 min on 16 vCPUs (AMD EPYC)."]}}